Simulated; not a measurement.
{"formula": "CrNpCl6", "space_group": "C2/m", "property": "orbital make-up of the electronic states", "method": {"name": "r²SCAN+U+rVV10 (U = 1 eV on Cr), with Löwdin's projections of the states", "program": "our DFT code", "known_error": "In our tests on eleven compounds of Cr to Ni, VASP's U, which acts on other orbitals than our DFT code's, gave the d states 1 to 9 points more of the valence edge, in one made the lowest empty state another band's, and moved the d states' centre up by up to 0.4 eV and the anion's p down by up to 0.6 in the five where those were compared, while another choice of orbitals often changes a share by 10 to 60% of itself."}, "notes": ["Our DFT code projects the states on free atoms' orbitals, made orthogonal by Löwdin's method, and our own script averages over energy, so counts and shares are approximate.", "A shell's centre is the mean energy of the middle 80% of its filled states, over all its element's atoms, and its marks are the means around their 10% and 90% points. Its count includes its share of the bonds, so a formally empty shell has one too.", "The U lowers the filled states of the shell that it acts on and raises the empty ones, so these figures depend on its size.", "In reality the 5f states of Np are much changed by spin–orbit coupling and by correlation, which are left out, so their figures are only a rough guide.", "The shares of the highest filled and the lowest empty state are means over any states that are degenerate with them. Those within 0.3 eV can differ, since a flatter band nearby can outweigh that state.", "The rest of the states lies in shells that aren't named, such as most elements' outer s, or in no orbital, as between the atoms. Most metals' empty p shells aren't projected on, so their neighbours' counts and shares take in part of that weight.", "The d shell of Np is wide enough to take in part of the neighbours' states, so its weight in the filled states can be too high.", "The remaining notes are on the crystal's structure and ground state.", "A partly filled 5f shell has several states in r²SCAN, and a calculation can end in one that is up to 0.1 eV per atom above the lowest, with another gap and another ranking of the magnetic orders.", "The ground state's moments on neptunium are the spins alone, without the orbital moments that spin–orbit coupling brings. The real moments on neptunium, and their order, may be quite different, or they may vanish.", "r²SCAN puts the filled 5f levels of neptunium too high and the empty ones too low, so the real gap may be much wider than r²SCAN's, as it was by 1.5 to 2 eV in our tests of three dioxides.", "With spin–orbit coupling a gap in r²SCAN+U+rVV10 is usually too narrow, so it needn't be nearer the real one than the gap without.", "r²SCAN+U+rVV10 can choose the wrong magnetic order, or give one to a crystal that really has none."], "caution": "The crystal's structure or ground state is in some doubt; see the notes after the results.", "values": {"filled_shells": {"Cr 3d": {"electrons_per_atom": 4.4, "centre_eV": -3.8, "lower_mark_eV": -6.0, "upper_mark_eV": -2.1}, "Np 6d": {"electrons_per_atom": 1.7, "centre_eV": null, "lower_mark_eV": null, "upper_mark_eV": -3.0}, "Np 5f": {"electrons_per_atom": 4.2, "centre_eV": -0.52, "lower_mark_eV": -2.4, "upper_mark_eV": -0.2}, "Cl 3p": {"electrons_per_atom": 5.4, "centre_eV": -3.73, "lower_mark_eV": -5.3, "upper_mark_eV": -2.4}}, "shares_within_0.3_eV_of_the_valence_band_top_percent": {"Np 5f": 85, "Cl 3p": 7, "Cr 3d": 5, "the rest": 2}, "shares_within_0.3_eV_of_the_conduction_band_bottom_percent": {"Cr 3d": 55, "Cl 3p": 21, "Np 5f": 10, "Np 6d": 5, "the rest": 9}, "shares_of_the_highest_filled_state_percent": {"Np 5f": 85, "Cl 3p": 14, "the rest": 1}, "shares_of_the_lowest_empty_state_percent": {"Cr 3d": 65, "Cl 3p": 17, "Np 6d": 8, "the rest": 10}, "other_spins_edge_below_the_valence_band_top_eV": 2.21, "other_spins_edge_above_the_conduction_band_bottom_eV": 1.83, "top_and_bottom_have_opposite_spins": false}, "structure": {"cell": {"a": 6.411, "b": 10.584, "c": 6.275, "beta": 105.71}, "sites": [["Cr", "2a", 0, 0, 0], ["Np", "2d", 0, 0.5, 0.5], ["Cl", "4i", 0.2513, 0, 0.7802], ["Cl", "8j", 0.2058, 0.1584, 0.231]], "relaxed_in": "r²SCAN+U+rVV10 (U = 1 eV on Cr)", "starting_structure": "a calculated one from the Alexandria database"}, "ground_state": {"method": "r²SCAN+U+rVV10", "program": "our DFT code", "energy_above_hull_meV_per_atom": 107, "magnetic_order": "ferromagnetic", "kind_of_order_is_decided_in_this_method": false}, "notes_on_the_results": {"notes": ["Part of Np 6d lies far down, among the s bands, which pull its lower mark down to −16.0 eV, and can pull its centre too, which comes out at −6.55 eV, so neither is given as a value.", "Energies are from the valence-band top, and states are counted down to −12 eV, or −17 for Cr 3d, Np 6d and Cl 3p. A shell may have gaps between its marks, so its centre is a mean and needn't be a level. Weight in a distant band can pull a mark far out, and the centre too.", "The remaining notes are on the crystal's structure and ground state.", "The magnetic order is undecided, since the lowest states are too close to rank with confidence.", "The electrons with a U may settle in several states, and this is the lowest that a search found in this cell."]}, "run_times": {"this_property": ["Our DFT code, r²SCAN+U+rVV10 single point with density of states (8 atoms, 180 k-points, 1,089-point k-mesh for the density of states, spin-polarised): 60 s on 16 vCPUs (Intel Xeon)."]}}